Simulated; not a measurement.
{"formula": "C4H4Mo2N2O6", "space_group": "Pbca", "property": "magnetic ground state among collinear orders", "method": {"name": "r²SCAN+rVV10", "program": "dft", "known_error": "On insulators without a U in our tests, it told rightly whether a magnet has a net moment or is an antiferromagnet in 124 of 135, missed measured ordered moments by 0.4 μB on average, and gave an order to 9 of 22 that really have none. Its competing phases and elements may have used any of our builds. Put on one zero, their energies agreed within 0.13 meV per atom in nine of ten, but about one magnetic run in fifty ended in another state."}, "notes": ["The gap in r²SCAN+rVV10 is typically 20 to 30% too narrow, by our tests."], "structure": {"cell": {"a": 7.395, "b": 13.914, "c": 7.64}, "sites": [["Mo", "8c", 0.0527, 0.2265, 0.034], ["C", "8c", 0.0905, 0.5518, 0.8813], ["C", "8c", 0.1216, 0.0459, 0.4011], ["O", "8c", 0.0436, 0.2473, 0.2629], ["O", "8c", 0.0556, 0.1049, 0.0187], ["O", "8c", 0.2052, 0.7454, 0.4999], ["N", "8c", 0.0306, 0.0974, 0.5192], ["H", "8c", 0.1633, 0.594, 0.7852], ["H", "8c", 0.2211, 0.0831, 0.3224]], "relaxed_in": "r²SCAN+rVV10", "starting_structure": "a measured one from the Crystallography Open Database"}, "values": {"magnetic_order": "none", "kind_of_order_is_decided_in_this_method": true, "net_moment_μB_per_formula_unit": 0.0}, "ground_state": {"method": "r²SCAN+rVV10", "program": "dft", "energy_above_hull_meV_per_atom": 180}, "notes_on_the_results": {"notes": ["No moments survive from a start with parallel spins."]}}